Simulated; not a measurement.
{"formula": "Mo5Si3", "space_group": "I4/mcm", "property": "core-level shift in X-ray photoemission", "of": {"line": "Si 2p", "reference": "silicon, in space group 227"}, "method": {"name": "r²SCAN without spin–orbit coupling, with a core electron lifted to the Fermi level on one atom in a supercell of 48 atoms, and the valence electrons relaxed (ΔSCF). Our own script subtracts the reference crystal's result", "program": "VASP 6.6.1, with our DFT code and pydefect 0.10.1 for a charged supercell's images", "known_error": "In our tests on 43 lines of metals it missed the measured shifts by 0.3 eV on average, and Pd's and Pt's in intermetallics were about 0.6 too high."}, "notes": ["The reference is counted from its valence band's top, so the shift is higher than it would be from its Fermi level, by up to its gap. The reference's hole is corrected for its periodic images, and that is subtracted with it.", "The sites of Si are numbered as the structure lists them, and a value without a site is the mean over its atoms.", "A positive shift is a higher binding energy than the reference's. The initial-state part is from the level's depth in the ground state, and the screening part is positive where the hole is screened less well than in the reference. Satellites, vibrations and surfaces are left out.", "The level's depth is from the crystal's own cell, and the screening part from two runs of the supercell with the same settings, with the hole and without. There the hole's atom is a species of its own, and the others may have softer PAW files.", "The reference was calculated at its measured structure."], "values": {"binding_energy_from_the_fermi_level_eV": 99.19, "binding_energy_shift_eV": 0.4, "initial_state_part_eV": 0.51, "screening_part_eV": -0.11, "binding_energy_from_the_fermi_level_by_site_eV": {"Si1": 99.29, "Si2": 99.14}, "binding_energy_shift_by_site_eV": {"Si1": 0.5, "Si2": 0.35}, "initial_state_part_by_site_eV": {"Si1": 0.57, "Si2": 0.48}, "screening_part_by_site_eV": {"Si1": -0.08, "Si2": -0.13}, "counted_from": "the Fermi level", "reference_counted_from": "the valence band's top"}, "structure": {"cell": {"a": 9.64, "c": 4.895}, "sites": [["Mo", "4b", 0, 0.5, 0.25], ["Mo", "16k", 0.0768, 0.2239, 0], ["Si", "4a", 0, 0, 0.25], ["Si", "8h", 0.1672, 0.6672, 0]], "relaxed_in": "r²SCAN", "starting_structure": "a measured one from the Crystallography Open Database"}, "ground_state": {"method": "r²SCAN", "program": "our DFT code", "energy_above_hull_meV_per_atom": 0, "magnetic_order": "none"}, "run_times": {"this_property": ["Our DFT code, r²SCAN DFPT permittivity and Born charges with their ground state (2 atoms, 9×9×9 k-mesh, 9×9×9 k-mesh for the density and further k-points of its own for the field's response): 3 s on 4 vCPUs (AMD EPYC).", "pydefect, image-charge correction: 2 s on 4 vCPUs (AMD EPYC).", "Its runs, timed or not, include those on its reference."]}}